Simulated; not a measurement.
{"formula": "MnCo2AuN", "space_group": "P4/mmm", "property": "electric field gradients and quadrupole couplings", "method": {"name": "r²SCAN", "program": "dft", "known_error": "These runs use the DFT code's usual PAW data, as the ground state did."}, "notes": ["The gradients are for atoms at rest. Vzz is the tensor's principal value of largest size. A coupling is the size of eQVzz/h, for the isotope's tabulated quadrupole moment Q (Stone, IAEA, INDC(NDS)-0833, 2021).", "Spin–orbit coupling is left out, which can move the gradients at and beside Au. In our tests it moved some heavy elements' by next to nothing, and Bi's in Bi₂Se₃ by over half.", "The gradients are those of the magnetic state, whose order, uneven filling of the orbitals or slight distortion can give a site a gradient or an asymmetry that the structure's symmetry forbids. Where it makes a site's atoms differ, the largest is given. An NQR line leaves out the hyperfine field of that order, which would split it.", "The remaining notes are on the crystal's structure and ground state.", "r²SCAN can give a metal moments that are too large, or that the real one lacks, and can choose the wrong order.", "r²SCAN puts the magnetic metals Cr, Fe and Co too low in energy beside many of their compounds, so this crystal's energy above the hull may be too high."], "caution": "Some of these results are doubtful; see the notes after them.", "values": {"sites": {"Mn": {"Vzz_1e21_V_per_m2": -5.6, "asymmetry": 0.0, "isotope": "55Mn", "quadrupole_coupling_size_MHz": 44.7, "highest_NQR_line_MHz": 13.4}, "Co": {"Vzz_1e21_V_per_m2": 4.26, "asymmetry": 0.29, "isotope": "59Co", "quadrupole_coupling_size_MHz": 43.2, "highest_NQR_line_MHz": 9.19}, "Au": {"Vzz_1e21_V_per_m2": 1.9, "asymmetry": 0.0, "Vzz_axis": "along c", "isotope": "197Au", "quadrupole_coupling_size_MHz": 25.2, "highest_NQR_line_MHz": 12.6}, "N": {"Vzz_1e21_V_per_m2": -1.12, "asymmetry": 0.0, "isotope": "14N", "quadrupole_coupling_size_MHz": 0.555, "highest_NQR_line_MHz": 0.416}}}, "structure": {"cell": {"a": 3.838, "c": 3.963}, "sites": [["Mn", "1a", 0, 0, 0], ["Co", "2e", 0, 0.5, 0.5], ["Au", "1c", 0.5, 0.5, 0], ["N", "1b", 0, 0, 0.5]], "relaxed_in": "r²SCAN", "starting_structure": "a calculated one from the Alexandria database"}, "ground_state": {"method": "r²SCAN", "program": "dft", "energy_above_hull_meV_per_atom": 43, "magnetic_order": "ferromagnetic"}, "notes_on_the_results": {"notes": ["By Löwdin's projections in the DFT code, Au's d orbitals hold 9.69 electrons, and dxy + dx²−y² − (dxz + dyz)/2 − dz² is 0.00, with z along the axis of Vzz. These counts move charge from anions to cations, so they compare only between sites with like neighbours, and to about 0.03 electron. A positive imbalance makes Vzz more positive, but uneven p orbitals, which aren't counted, often outweigh it.", "The gradient at Au is less sure than the known error says. Those of linear gold(I) were 11 to 38% too small, and those of square-planar gold(III) up to 1.9 mm/s off, most of all where the measured one is near zero.", "At Mn, Co and N, a coarser mesh of k-points may change the gradient by up to a quarter, or by 0.04 × 10²¹ V/m² where it is small."]}, "run_times": {"this_property": ["r²SCAN single point with electric field gradients (5 atoms, 6,656 k-points, spin-polarised): 97 s on 4 vCPUs (Intel Xeon).", "r²SCAN single point with electric field gradients on a coarser k-mesh as a check (5 atoms, 3,136 k-points, spin-polarised): 70 s on 4 vCPUs (Intel Xeon).", "r²SCAN single point (5 atoms, 1,458 k-points, spin-polarised): 78 s on 4 vCPUs (Intel Xeon).", "Together these used 16 vCPU-minutes."]}}